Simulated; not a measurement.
{"formula": "MnHf3Se6", "space_group": "R-3", "property": "magnetic moments under pressure", "method": {"name": "r²SCAN, from cells of slightly less and more volume with the shape and atoms relaxed, at 0 K", "program": "dft", "known_error": "In our tests of r²SCAN on three strongly magnetic metals, the net moment's fall with pressure was within 12% of the measured one in two of them, but three times too small in YFe₂, and in 29 crystals whose d ln m/d ln V was 1 or more, another meta-GGA found no magnetic order in half, and typically differed by a factor of two in the rest."}, "notes": ["The values leave out spin–orbit coupling.", "The remaining notes are on the crystal's structure and ground state.", "Without a U, r²SCAN can turn an insulating sulfide or selenide with moments into a metal, as r²SCAN did GaV₄S₈ in our tests, though most such metals had no gap in HSE06 either.", "r²SCAN can give a metal moments that are too large, or that the real one lacks, and can choose the wrong order."], "structure": {"cell": {"a": 6.474, "c": 18.951}, "sites": [["Mn", "3a", 0, 0, 0], ["Hf", "3b", 0, 0, 0.5], ["Hf", "6c", 0, 0, 0.1664], ["Se", "18f", -0.0007, 0.3357, 0.9179]], "relaxed_in": "r²SCAN", "starting_structure": "a guess, made by putting other elements into a known structure and scaling its cell"}, "values": {"log_moment_slope_with_log_volume": 0.41, "hydrostatic_bulk_modulus_GPa": 53.2}, "ground_state": {"method": "r²SCAN", "program": "dft", "energy_above_hull_meV_per_atom": 8, "magnetic_order": "antiferromagnetic"}, "notes_on_the_results": {"notes": ["With 2% less and more volume (steps of 0.02 in ln V), and the shape and atoms relaxed, in the same magnetic order, the pressure changes by +1.12 and −1.01 GPa, which is a bulk modulus of 53.2 GPa. Each 1% of volume changes a by 0.25% and c by 0.50%.", "The integral of the spin density's size, which is 0.50 μB per atom, changes by −0.85% when squeezed and by +0.78% when stretched, so d ln m/d ln V is 0.41."]}, "run_times": {"this_property": ["r²SCAN relaxation in a fixed cell, 9 runs (20 atoms, 224 k-points, spin-polarised): from 3.7 min to 12 min (both of those: 4 steps) on 16 vCPUs (Intel Xeon), summing to 63 min."]}}